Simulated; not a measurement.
{"material": "amorphous SiO₂/largely crystalline HfO₂ with an oxide layer of 75% Li and 25% Na", "family": "dipole layers between amorphous silica and largely crystalline hafnia", "design": {"dopant": "Li", "codopant": "Na", "share": 25}, "added_cations_1e14_per_cm2": {"Li": 5.44, "Na": 1.81}, "method": "Learned potentials made this structure. NEP89 quenched the two films, and PET-MAD relaxed them, and then, with every mass set to 25 u, melted the middle of the stack at 5000 K, held it at 3200 K for 4.5 ps, cooled it to 1400 K in 9 ps and then to 100 K, and relaxed it. r²SCAN at 500 eV (PAW, Γ point, dipole correction) then relaxed it for up to 12 steps, towards 0.12 eV/Å. Atoms tagged 0 stayed where the potentials put them, and those tagged 2 moved as one body. The undoped stacks' and crystalline oxides' values were calculated beforehand in the DFT code, with the same PAW files. A threshold shift is the vacuum step of a blank, which is the same stack with a layer of HfO₂, less this stack's.", "check_against_measurements": "This method missed its check: for six elements, differences between mean shifts were 0.32 V off, where 0.25 was allowed and predicting no change gives 0.44. That supports a large change's direction, and not its size. The other quantities are unchecked. No measured shift was compared for Li. No measured shift was compared for Na.", "limits": "There is no silicon channel, gate metal or fixed charge, and the layer was put at the interface by hand. The potentials have no explicit long-range electrostatics. PET-MAD's energies favour large dipoles more than r²SCAN's do, so it probably exaggerates differences between layers. The slab's free faces can set its gap. The melt's height is fixed by an assumed volume for each oxide, which the added thickness mostly repeats.", "note": "This is one small glass. Its step scatters from glass to glass by 0.6 to 1.2 V, depending on the layer, so only the mean of many is a prediction. A state's shares are as the DFT code divides it among the atoms, and another division would give other shares.", "zero_of_the_shifts": "The blank only adds HfO₂ to HfO₂, which should shift nothing, yet its vacuum step lies 0.26 ± 0.05 V from that of the stack with no layer, for an unknown cause. So the zero of these shifts is unsure by about that much, and those from the blank were mostly more negative than the measured ones.", "threshold_shift_of_all_cells_V": {"mean": -1.028, "standard_error": 0.078, "cells": 127, "mean_from_the_stack_with_no_layer": -0.762}, "r2SCAN": {"vacuum_step_hafnia_less_silica_eV": -0.954, "slab_gap_eV": 4.35, "highest_filled_state_shares": {"O": 0.94, "Si": 0.02, "Hf": 0.01, "Li": 0.03, "Na": 0.0}, "lowest_empty_state_shares": {"O": 0.4, "Si": 0.0, "Hf": 0.6, "Li": 0.0, "Na": 0.0}, "threshold_shift_V": -1.432, "largest_force_left_eV_per_angstrom": 0.092, "dopants": {"Li": {"effective_coordination_number": 3.06, "oxygen_bond_angstrom": 1.971, "share_of_its_oxygens_on_Si": 0.88, "share_of_its_oxygens_on_Hf": 0.47}, "Na": {"effective_coordination_number": 3.2, "oxygen_bond_angstrom": 2.336, "share_of_its_oxygens_on_Si": 0.67, "share_of_its_oxygens_on_Hf": 0.5}}, "Si_O_Si_bridges": 42, "oxygens_on_one_Si": 12, "O_O_bonds": 0}, "structure_from_the_learned_potentials": {"cell_angstrom": [10.5, 10.5, 28.0], "elements": "O Si Si Si O O O Si O O O Si Si O Si O Si Si Si O Si O O Si O O O Si Si O O O O O Si O O Si O O Si O O O O Si O O Si O O O O Si O Si O O O Si Si O O Si O O O O O O O O Hf O O Hf O O O O Hf O O Hf Hf O Hf O O O Hf O Hf O O O O O Hf O Hf O O O Hf O O Hf O O Hf Hf O O Hf O O O O Hf Hf O O O O Hf O Hf O O Hf O O O Hf O O O Hf O Hf O O Hf Li O O O Li Na Li O Li Li Na Li", "tags": "111000111110010001101110010110011100010110000011001010110000011100100001212122111212211222111112212121112212111121222211221111222212112222221121111111111111", "positions_angstrom": [[5.149, 5.078, 15.188], [4.876, 5.344, 11.061], [6.308, 7.409, 9.4], [1.159, 3.825, 6.181], [6.919, 7.622, 6.197], [6.469, 1.469, 6.418], [10.154, 3.975, 10.054], [9.622, 2.616, 10.921], [1.62, 0.242, 13.114], [8.024, 10.14, 11.157], [2.539, 6.034, 13.711], [8.874, 3.632, 6.506], [10.361, 4.846, 8.682], [4.381, 0.059, 14.371], [3.841, 4.795, 5.985], [1.033, 4.197, 7.768], [7.846, 0.888, 7.095], [7.42, 0.852, 10.244], [4.691, 10.004, 10.128], [4.77, 3.497, 5.586], [7.785, 9.446, 12.636], [10.13, 1.181, 10.278], [4.448, 7.896, 13.55], [8.081, 8.376, 7.08], [1.217, 0.791, 8.418], [7.991, 7.892, 12.853], [1.856, 8.238, 7.598], [5.237, 9.242, 14.037], [0.484, 0.001, 9.588], [8.982, 2.022, 6.8], [10.392, 9.069, 9.05], [7.34, 4.844, 13.79], [5.495, 8.599, 10.123], [6.271, 6.174, 10.545], [2.26, 1.358, 7.315], [3.602, 4.779, 7.584], [3.718, 9.927, 8.808], [9.233, 10.418, 15.234], [2.317, 4.683, 5.392], [7.978, 2.311, 10.769], [5.844, 4.278, 13.935], [7.567, 8.204, 8.64], [1.594, 2.268, 6.166], [10.159, 4.002, 5.555], [4.715, 6.122, 5.663], [6.066, 3.047, 6.469], [3.748, 6.484, 11.353], [5.764, 0.746, 10.265], [0.318, 7.854, 8.074], [0.245, 6.421, 8.847], [1.563, 9.939, 10.588], [8.157, 9.908, 6.539], [3.851, 10.221, 11.515], [4.162, 3.597, 8.526], [10.152, 2.862, 12.394], [3.21, 7.118, 12.784], [7.372, 3.883, 5.944], [3.384, 2.216, 8.127], [7.768, 0.681, 8.681], [3.17, 9.232, 7.432], [5.41, 7.195, 6.673], [4.258, 4.209, 10.033], [5.16, 4.584, 12.442], [2.299, 9.898, 11.988], [5.585, 6.609, 8.188], [2.811, 0.039, 6.538], [2.154, 8.331, 12.482], [9.612, 7.793, 6.953], [8.996, 4.578, 7.829], [4.389, 8.449, 6.741], [5.712, 3.369, 8.041], [6.142, 8.764, 15.274], [4.258, 10.482, 22.179], [6.206, 9.845, 12.864], [5.731, 10.484, 20.794], [3.003, 10.322, 18.447], [2.966, 8.74, 22.551], [8.251, 6.982, 20.6], [4.281, 8.7, 18.754], [7.035, 8.803, 18.817], [0.843, 1.944, 16.812], [8.254, 3.483, 20.601], [9.548, 8.807, 18.523], [4.258, 3.483, 22.182], [6.842, 5.236, 21.086], [4.465, 7.054, 16.855], [0.468, 5.256, 17.417], [5.726, 6.984, 20.792], [0.159, 1.732, 22.602], [0.159, 8.734, 22.604], [4.381, 1.644, 15.702], [7.069, 5.222, 18.954], [8.444, 3.414, 18.37], [8.174, 10.409, 16.475], [1.831, 5.298, 18.998], [3.005, 10.484, 20.593], [5.406, 8.732, 22.607], [1.793, 8.641, 18.932], [9.51, 3.483, 22.182], [4.634, 3.088, 17.22], [1.592, 5.237, 21.08], [2.217, 1.759, 18.787], [10.1, 1.311, 15.278], [4.371, 5.265, 18.637], [1.596, 1.735, 21.079], [0.474, 6.986, 20.789], [7.278, 3.768, 16.83], [6.846, 1.733, 21.087], [2.5, 1.824, 15.6], [10.263, 9.156, 15.38], [5.694, 8.607, 17.246], [8.377, 6.92, 18.451], [5.73, 3.484, 20.795], [7.231, 1.719, 18.95], [1.595, 8.736, 21.077], [0.479, 10.485, 20.788], [0.157, 5.234, 22.605], [5.404, 5.234, 22.608], [9.941, 3.614, 16.785], [3.186, 3.62, 18.487], [9.508, 6.984, 22.182], [8.256, 10.477, 20.601], [1.88, 3.795, 17.002], [6.994, 6.88, 16.968], [5.504, 2.668, 14.217], [8.412, 0.118, 18.485], [3.003, 3.486, 20.598], [9.513, 10.481, 22.181], [8.217, 5.236, 22.555], [8.219, 1.736, 22.556], [0.485, 8.517, 17.187], [2.963, 5.239, 22.551], [4.57, 0.098, 17.122], [9.742, 6.82, 16.894], [6.844, 8.734, 21.085], [2.999, 6.993, 20.596], [0.478, 3.486, 20.789], [2.967, 1.736, 22.55], [4.255, 6.985, 22.18], [5.407, 1.733, 22.608], [3.196, 6.975, 18.471], [1.446, 10.372, 17.131], [8.217, 8.733, 22.558], [5.819, 5.088, 17.15], [0.317, 1.446, 13.419], [9.574, 5.179, 18.834], [1.784, 6.925, 16.949], [8.616, 10.372, 13.726], [3.633, 6.244, 15.252], [1.261, 4.464, 12.722], [7.35, 7.14, 14.841], [9.779, 1.577, 18.283], [7.57, 6.141, 12.394], [5.169, 1.083, 12.822], [8.586, 3.281, 14.858], [1.083, 9.183, 14.024]]}, "structure_after_r2SCAN": {"cell_angstrom": [10.5, 10.5, 28.0], "elements": "O Si Si Si O O O Si O O O Si Si O Si O Si Si Si O Si O O Si O O O Si Si O O O O O Si O O Si O O Si O O O O Si O O Si O O O O Si O Si O O O Si Si O O Si O O O O O O O O Hf O O Hf O O O O Hf O O Hf Hf O Hf O O O Hf O Hf O O O O O Hf O Hf O O O Hf O O Hf O O Hf Hf O O Hf O O O O Hf Hf O O O O Hf O Hf O O Hf O O O Hf O O O Hf O Hf O O Hf Li O O O Li Na Li O Li Li Na Li", "tags": "111000111110010001101110010110011100010110000011001010110000011100100001212122111212211222111112212121112212111121222211221111222212112222221121111111111111", "positions_angstrom": [[5.282, 4.952, 15.085], [4.905, 5.32, 11.028], [6.319, 7.396, 9.395], [1.159, 3.825, 6.181], [6.919, 7.622, 6.197], [6.469, 1.469, 6.418], [10.153, 3.971, 10.052], [9.631, 2.611, 10.926], [1.661, 0.202, 13.097], [8.092, 10.094, 11.085], [2.592, 5.989, 13.656], [8.874, 3.632, 6.506], [10.361, 4.846, 8.682], [4.459, -0.056, 14.267], [3.841, 4.795, 5.985], [1.033, 4.197, 7.768], [7.846, 0.888, 7.095], [7.447, 0.83, 10.243], [4.713, 9.99, 10.11], [4.77, 3.497, 5.586], [7.868, 9.368, 12.548], [10.166, 1.188, 10.29], [4.538, 7.802, 13.461], [8.081, 8.376, 7.08], [1.217, 0.791, 8.418], [8.089, 7.812, 12.748], [1.856, 8.238, 7.598], [5.332, 9.143, 13.937], [0.495, -0.004, 9.59], [8.982, 2.022, 6.8], [10.392, 9.069, 9.05], [7.448, 4.704, 13.625], [5.494, 8.578, 10.107], [6.301, 6.15, 10.522], [2.26, 1.358, 7.315], [3.602, 4.779, 7.584], [3.718, 9.927, 8.808], [9.335, 10.317, 15.138], [2.317, 4.683, 5.392], [7.996, 2.286, 10.779], [5.953, 4.162, 13.818], [7.567, 8.204, 8.64], [1.594, 2.268, 6.166], [10.159, 4.002, 5.555], [4.715, 6.122, 5.663], [6.066, 3.047, 6.469], [3.767, 6.453, 11.284], [5.792, 0.723, 10.273], [0.318, 7.854, 8.074], [0.245, 6.421, 8.847], [1.575, 9.916, 10.577], [8.157, 9.908, 6.539], [3.876, 10.215, 11.489], [4.162, 3.597, 8.526], [10.166, 2.855, 12.398], [3.261, 7.071, 12.729], [7.372, 3.883, 5.944], [3.384, 2.216, 8.127], [7.768, 0.681, 8.681], [3.17, 9.232, 7.432], [5.41, 7.195, 6.673], [4.259, 4.183, 10.028], [5.188, 4.546, 12.392], [2.338, 9.873, 11.962], [5.585, 6.609, 8.188], [2.811, 0.039, 6.538], [2.224, 8.303, 12.45], [9.612, 7.793, 6.953], [8.996, 4.578, 7.829], [4.389, 8.449, 6.741], [5.712, 3.369, 8.041], [6.272, 8.675, 15.148], [4.444, 10.357, 22.043], [6.284, 9.748, 12.756], [5.917, 10.358, 20.658], [3.166, 10.198, 18.314], [3.152, 8.614, 22.415], [8.437, 6.856, 20.464], [4.45, 8.582, 18.637], [7.208, 8.671, 18.695], [1.015, 1.826, 16.688], [8.44, 3.357, 20.465], [9.722, 8.699, 18.383], [4.444, 3.357, 22.046], [7.029, 5.11, 20.949], [4.634, 6.958, 16.726], [0.635, 5.136, 17.294], [5.912, 6.858, 20.656], [0.345, 1.607, 22.466], [0.345, 8.608, 22.468], [4.525, 1.537, 15.586], [7.243, 5.098, 18.809], [8.612, 3.294, 18.223], [8.266, 10.298, 16.365], [2.004, 5.18, 18.865], [3.191, 10.358, 20.457], [5.592, 8.606, 22.471], [1.96, 8.516, 18.792], [9.696, 3.357, 22.046], [4.807, 2.948, 17.104], [1.778, 5.112, 20.944], [2.38, 1.633, 18.646], [10.215, 1.196, 15.191], [4.539, 5.146, 18.489], [1.782, 1.609, 20.942], [0.66, 6.861, 20.653], [7.452, 3.652, 16.683], [7.032, 1.607, 20.951], [2.656, 1.726, 15.478], [10.351, 9.046, 15.285], [5.851, 8.506, 17.133], [8.544, 6.807, 18.31], [5.916, 3.358, 20.659], [7.403, 1.604, 18.817], [1.781, 8.61, 20.941], [0.666, 10.359, 20.652], [0.343, 5.109, 22.468], [5.59, 5.109, 22.472], [10.114, 3.49, 16.664], [3.36, 3.497, 18.35], [9.694, 6.858, 22.045], [8.442, 10.351, 20.465], [2.056, 3.687, 16.875], [7.165, 6.776, 16.823], [5.606, 2.55, 14.067], [8.583, 0.005, 18.369], [3.189, 3.36, 20.462], [9.699, 10.355, 22.045], [8.403, 5.11, 22.419], [8.405, 1.61, 22.42], [0.653, 8.396, 17.059], [3.149, 5.114, 22.415], [4.723, -0.016, 17.0], [9.906, 6.703, 16.772], [7.03, 8.608, 20.949], [3.185, 6.867, 20.459], [0.664, 3.36, 20.653], [3.153, 1.611, 22.414], [4.441, 6.86, 22.044], [5.593, 1.607, 22.471], [3.365, 6.854, 18.333], [1.619, 10.242, 16.981], [8.403, 8.607, 22.422], [5.994, 4.977, 17.023], [0.36, 1.405, 13.351], [9.744, 5.061, 18.704], [1.954, 6.806, 16.807], [8.704, 10.285, 13.635], [3.755, 6.112, 15.162], [1.284, 4.459, 12.672], [7.523, 7.126, 14.745], [9.954, 1.436, 18.152], [7.658, 6.057, 12.292], [5.218, 0.994, 12.719], [8.758, 3.209, 14.709], [1.167, 9.128, 13.974]]}, "run_times": ["melt and quench of 2 cells with the learned potential PET-MAD, 64 runs (156 atoms): 2,222 to 4,991 s each on 4 vCPUs (AMD EPYC, Intel Xeon).", "r²SCAN relaxation, 127 runs (156 atoms): 95 to 758 s each on 16 vCPUs (AMD EPYC, Intel Xeon).", "HSE06 single point, 4 runs (156 atoms): 324 to 595 s each on 16 vCPUs (AMD EPYC, Intel Xeon)."]}